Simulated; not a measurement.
{"formula": "NaSrIrH6", "space_group": "F-43m", "property": "orbital make-up of the electronic states", "method": {"name": "r²SCAN, with Löwdin's projections of the states", "program": "our DFT code", "known_error": "In our tests on 61 crystals, our DFT code and VASP agreed within 0.05 eV on a centre and 1 point on a share nine times in ten, but another choice of orbitals often changes a share by 10 to 60% of itself, and typically moves a centre by 0.1 eV, or by 0.3 for an early metal's d and 0.7 for a metal's p."}, "notes": ["Our DFT code projects the states on free atoms' orbitals, made orthogonal by Löwdin's method, and our own script averages over energy, so counts and shares are approximate.", "A shell's centre is the mean energy of the middle 80% of its filled states, over all its element's atoms, and its marks are the means around their 10% and 90% points. Its count includes its share of the bonds, so a formally empty shell has one too.", "Energies are from the valence-band top, and states are counted down to −12 eV. A shell may have gaps between its marks, so its centre is a mean and needn't be a level. Weight in a distant band can pull a mark far out, and the centre too.", "The shares of the highest filled and the lowest empty state are means over any states that are degenerate with them. Those within 0.3 eV can differ, since a flatter band nearby can outweigh that state.", "The rest of the states lies in shells that aren't named, such as most elements' outer s, or in no orbital, as between the atoms. Most metals' empty p shells aren't projected on, so their neighbours' counts and shares take in part of that weight.", "The empty d shell of Sr is projected on for the shares, and not for the counts.", "The d shell of Sr is wide enough to take in part of the neighbours' states, so its weight in the filled states can be too high.", "These states are calculated without spin–orbit coupling, which would split Ir 5d.", "The remaining notes are on the crystal's structure and ground state.", "The gap in r²SCAN is typically 20 to 30% too narrow, by our tests.", "With spin–orbit coupling a gap in r²SCAN is usually too narrow, so it needn't be nearer the real one than the gap without."], "values": {"filled_shells": {"Ir 5d": {"electrons_per_atom": 8.2, "centre_eV": -0.99, "lower_mark_eV": -3.9, "upper_mark_eV": 0.0}, "H 1s": {"electrons_per_atom": 1.3, "centre_eV": -2.08, "lower_mark_eV": -4.8, "upper_mark_eV": -0.7}}, "shares_within_0.3_eV_of_the_valence_band_top_percent": {"Ir 5d": 92, "Sr 4d": 3, "H 1s": 3, "the rest": 2}, "shares_within_0.3_eV_of_the_conduction_band_bottom_percent": {"Sr 4d": 38, "Ir 5d": 33, "H 1s": 22, "the rest": 7}, "shares_of_the_highest_filled_state_percent": {"Ir 5d": 95, "Sr 4d": 3, "H 1s": 1, "the rest": 1}, "shares_of_the_lowest_empty_state_percent": {"Sr 4d": 36, "Ir 5d": 34, "H 1s": 22, "the rest": 7}}, "structure": {"cell": {"a": 7.451}, "sites": [["Na", "4a", 0, 0, 0], ["Sr", "4b", 0.5, 0.5, 0.5], ["Ir", "4c", 0.25, 0.25, 0.25], ["H", "24g", 0.0258, 0.25, 0.25]], "relaxed_in": "r²SCAN", "starting_structure": "a calculated one, made by putting other elements into a structure from the Materials Project or the Crystallography Open Database and relaxing it with the learned potential PET-OMat"}, "ground_state": {"method": "r²SCAN", "program": "our DFT code", "energy_above_hull_meV_per_atom": 0, "magnetic_order": "none"}, "run_times": {"this_property": ["Our DFT code, r²SCAN single point with density of states, 2 runs (9 atoms, 6×6×6 k-mesh, 13×13×13 k-mesh for the density of states): 23 s each on 4 vCPUs (Intel Xeon).", "Of these, the runs added for the analysis of the shells (methods run: r²SCAN) used 92 vCPU-seconds.", "Of these, the runs added for the analysis of the band edges (methods run: r²SCAN) used 92 vCPU-seconds.", "A calculation may also rest on runs that weren't added for it."]}}